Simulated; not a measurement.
{"formula": "Cd5OS4", "space_group": "I-4m2", "property": "point defect", "of": {"defect": "Li on Cd's site", "site": ["Cd", "4e", 0, 0, 0.2165]}, "method": {"name": "DD-RSH-CAM supercell at one k-point, with the atoms held where r²SCAN left them after a search in PBEsol, and corrected for its size", "program": "VASP 6.6.1, with our DFT code for the band gap and the permittivities, our DFT code for the step to the valence-band top, and pydefect 0.10.1 for the correction", "known_error": "Four deep acceptors' levels were 0.4 to 1.2 eV deeper than measured. Any check of this hybrid's levels against measurement, here or in the notes, used r²SCAN's step from the supercell's highest filled level to the valence-band top. None was repeated with the hybrid's own step, which is used here. That step is calculated in our DFT code, and is taken to be the same in VASP."}, "notes": ["Only the nearest neighbours are listed, so longer bonds may be left out.", "In our tests on nine oxides of Zn, Cd or main-group metals, DD-RSH-CAM's gap was always wider than the measured one, by 0.7 eV on average. So this gap may be too wide, and levels may lie nearer one edge or both than is given.", "The remaining notes are on the crystal's structure and ground state.", "The gap of an oxide of Zn, Cd, In or tetravalent Sn in r²SCAN is often half the real one."], "structure": {"cell": {"a": 4.093, "c": 27.639}, "sites": [["Cd", "2a", 0, 0, 0], ["Cd", "4e", 0, 0, 0.2165], ["Cd", "4e", 0, 0, 0.3913], ["O", "2c", 0, 0.5, 0.25], ["S", "4f", 0, 0.5, 0.0543], ["S", "4f", 0, 0.5, 0.6627]], "relaxed_in": "r²SCAN", "starting_structure": "a calculated one, made by putting other elements into a structure from the Materials Project or the Crystallography Open Database and relaxing it with the learned potential PET-OMat"}, "values": {"host_band_gap_eV": 2.27, "stable_charges": [0, -1], "further_charges_may_be_stable": true, "transition_levels": [{"charges": "0/-1", "above_valence_band_eV": 1.41, "below_conduction_band_eV": 0.86}]}, "ground_state": {"method": "r²SCAN", "program": "our DFT code", "energy_above_hull_meV_per_atom": 48, "magnetic_order": "none"}, "notes_on_the_results": {"notes": ["Charges from +1 to −1 were calculated, in a supercell of 90 atoms whose images lie 12.3 Å apart. There, at one mean-value k-point, away from Γ, VASP relaxed eleven defect structures with PBEsol, and then, with r²SCAN, the best at each charge that the defect held. A relaxation stops, often at its first step in the second functional, once it is predicted to gain under 4 meV more in the first or 8 meV in the second, and that gain is counted. One that runs out of steps may have up to 50 meV left. The size correction (after Kumagai and Oba) uses a static permittivity of 9.7 to 10.2 by axis. Of three sites it is on the one that is lowest at a charge of −1, by 0.14 and 0.14 eV in PBEsol. Its other charges were started only there, and on another site its levels may differ.", "VASP then ran DD-RSH-CAM on three of the defect's structures and on the perfect cell, with the atoms held. Those are the states that were stable in r²SCAN or might become so, and the hybrid hasn't tested any other charge. The valence-band top is the perfect cell's highest level, moved by DD-RSH-CAM's own step from its k-point to the true top, and the gap of 2.3 eV is DD-RSH-CAM's by our DFT code. The step from the perfect cell's highest filled level to the valence-band top is 0.15 eV, by two DD-RSH-CAM runs in our DFT code on r²SCAN's structures: the perfect supercell at its one k-point, and the crystal's own cell on a k-mesh. Having only one k-point shifts that level, usually downwards through the exact exchange, and counting the step from it cancels that error. DD-RSH-CAM's share of exact exchange falls from 100% at short range to 18% at long range, which is the inverse of the crystal's electronic permittivity, and is half way between at 0.4 Å.", "As the Fermi level rises through the gap, the defect's charge goes from 0 to −1. (0/−1) lies 1.41 eV above the valence-band top and 0.86 eV below the conduction-band bottom. No positive state was found to be stable in the gap (but no starting structure put a second hole into the first one's distortion).", "Counting from the valence-band top, the study from r²SCAN's energies, in HSE06's gap of 1.7 eV, has (0/−1) at 0.69 eV. That puts (0/−1) 1.05 eV below HSE06's conduction-band bottom. That study's energy at a charge of 0 isn't plain r²SCAN's, whose self-interaction tends to spread a carrier. The trapped hole's energy is taken from its orbital, as calculated in the same structure without that carrier.", "At a charge of −1, it has 2 O at 2.16 to 2.19 Å and 2 S at 2.45 Å, where Cd had 2 O at 2.25 Å and 2 S at 2.53 Å. At a charge of 0, with one unpaired electron and 92% of the atoms' spin on one O, it has 1 O at 1.82 Å and 2 S at 2.36 Å, where Cd had 2 O at 2.25 Å and 2 S at 2.53 Å (of which 1 O is now 3.49 Å away), and lies 0.8 Å off the site.", "With self-interaction taken out, the study in r²SCAN traps a hole 0.69 eV from the valence-band top, at a charge of 0. Methods can differ by half an eV or more on such a carrier, even on one structure."]}, "run_times": {"this_property": ["Our DFT code, r²SCAN DFPT permittivity and Born charges with their ground state (10 atoms, 128 k-points, further k-points of its own for the field's response): 92 s on 16 vCPUs (AMD EPYC).", "Our DFT code, RPA@r²SCAN dielectric matrix at one q-point with its ground state (10 atoms, 9 k-points, 966 empty bands, 150 eV screening cutoff): 39 s on 16 vCPUs (AMD EPYC).", "Our DFT code, DD-RSH-CAM single point (10 atoms, 81 k-points): 76 s on 16 vCPUs (AMD EPYC).", "Our DFT code, DD-RSH-CAM's screened stand-in single point with band energies (10 atoms, 81 k-points, bands at 1 k-point): 3.0 min on 16 vCPUs (AMD EPYC).", "Our DFT code, r²SCAN single point (10 atoms, 49 k-points): 9 s on 4 vCPUs (AMD EPYC).", "Our DFT code, HSE06 single point with band energies (10 atoms, 81 k-points, bands at 1 k-point): 65 s on 16 vCPUs (AMD EPYC).", "Our DFT code, r²SCAN single point with band energies (10 atoms, 147 k-points, bands at 4 k-points): 14 s on 4 vCPUs (AMD EPYC).", "Our DFT code, r²SCAN DFPT Γ-point phonons, permittivity and Born charges with their ground state (10 atoms, 128 k-points, further k-points of its own for the field's response): 92 s on 16 vCPUs (AMD EPYC).", "pydefect, finite-size charge corrections, 17 runs: 2 to 3 s each on 4 vCPUs (AMD EPYC), summing to 46 s.", "Our DFT code, DD-RSH-CAM single point of the perfect supercell for the step to the valence-band top (90 atoms, 1 k-point): 3.7 min on 16 vCPUs (Intel Xeon).", "Our DFT code, DD-RSH-CAM single point with band edges for the step to the valence-band top (10 atoms, 72 k-points): 2.1 min on 16 vCPUs (Intel Xeon).", "Its runs, timed or not, include those on the perfect crystal, and the semilocal search for the defect's structures."]}}